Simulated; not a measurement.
{"formula": "Co2TiSi", "space_group": "Fm-3m", "property": "a calculation that gave no result", "of": "relaxed structure and ground state", "method": {"name": "r²SCAN-L", "program": "VASP 6.6.1", "in_general": "The crystal is relaxed with density functional theory in VASP, a plane-wave PAW code, using r²SCAN-L, a meta-GGA functional that takes the density's Laplacian in place of the orbitals' kinetic energy, with spin. DFT starts from a learned potential's guess (PET-MAD or PET-OMat) where that lies near the starting structure, and from the starting structure too where the guess goes far. A few collinear magnetic orders are tried wherever a moment survives, and the relaxation keeps the starting symmetry unless such an order lowers it. All this is at 0 K, for perfectly ordered crystals, without zero-point energy, spin–orbit coupling, a Hubbard U or long-range dispersion forces. VASP gives the energies, forces and stresses, and our own optimiser moves the atoms and the cell, with the stress corrected for the finite cutoff. With moments it converges badly in VASP at these settings. In our tests on 16 small magnets a tenth of its runs failed, and only four crystals had a result after four or more hours on 16 CPUs. Four elements that it doesn't take here converged in it to energies that seem too low by over 0.1 eV per atom, and a compound could do the same."}, "notes": ["Its times may leave out other runs that it had begun."], "structure": {"relaxed_in": null, "starting_structure": "a calculated one from the Materials Project", "before_relaxation": {"space_group": "Fm-3m", "cell": {"a": 5.716}, "sites": [["Co", "8c", 0.25, 0.25, 0.25], ["Ti", "4a", 0, 0, 0], ["Si", "4b", 0.5, 0.5, 0.5]]}}, "notes_on_the_results": {"notes": ["The electrons settled in another state when the bands were calculated."]}, "run_times": {"this_calculation": ["VASP, r²SCAN-L single point, 8 runs (light settings): from 66 s (4 atoms, 8×8×8 k-mesh) to 22 min (8 atoms, 256 k-points, spin-polarised) on 4 vCPUs (AMD EPYC), summing to 71 min.", "VASP, r²SCAN-L single point, 2 runs (spin-polarised): 10 min (16 atoms, 128 k-points, light settings) and 29 min (8 atoms, 500 k-points) on 16 vCPUs.", "The learned potential PET-OMat, finite-difference Hessian to precondition DFT's relaxation, 4 runs: from 7 s (4 atoms) to 14 s (8 atoms) on 4 vCPUs (AMD EPYC), summing to 41 s.", "VASP, r²SCAN-L relaxation (4 atoms, 432 k-points, spin-polarised, 3 steps): 52 min on 4 vCPUs (AMD EPYC).", "VASP, r²SCAN-L relaxation, 2 runs (spin-polarised): 54 min (4 atoms, 13×13×13 k-mesh, 4 steps) and 1.7 h (8 atoms, 242 k-points, 5 steps) on 16 vCPUs.", "VASP, r²SCAN-L relaxation, with its SCF unconverged, 3 runs (8 atoms, spin-polarised): from 43 min (242 k-points) to 68 min (500 k-points) on 16 vCPUs, summing to 2.9 h.", "VASP, check of an input that wasn't run, unfinished, 3 runs: 2 s each on 16 vCPUs, summing to 6 s.", "VASP, r²SCAN-L single point, with its SCF unconverged, 2 runs (8 atoms, 490 k-points, spin-polarised): 48 to 50 min each on 16 vCPUs (AMD EPYC).", "VASP, r²SCAN-L single point with band energies, 3 runs (4 atoms, 13×13×13 k-mesh, bands at 101 k-points, spin-polarised): 9.9 to 21 min each on 16 vCPUs (AMD EPYC), summing to 47 min.", "Together these used 145 vCPU-hours."]}}